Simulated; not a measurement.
{"film": "amorphous In–Ga–Zn oxide (In:Ga:Zn = 1:3:6)", "defect": "an oxygen vacancy", "method": "Plane-wave PAW DFT in VASP 6.6.1, with the potentials In_d, Ga_d_GW, Zn, O and H, at 450 eV, in a periodic amorphous cell of about 72 metal atoms, made self-consistent at the one k-point (¼, ¼, ¼). Each run begins with a rough one in PBEsol, which in a charged cell gives a BRMIX warning, as it starts from neutral atoms. Every run is a single point at a structure that r²SCAN relaxed in our DFT code, in a cell that a learned potential had quenched. A defect's structure is a minimum from a search about one site. It needn't be the lowest there, nor its charge the stable one. The cell has one defect for about 100 O, and a uniform background cancels any charge. Its O are matched to the perfect film's by the least movement, which also names any vacant site, and a distance from the defect is from the nearest of that site and its H. r²SCAN and LAK are meta-GGAs, and HSE06 is a screened hybrid. A quadrupole coupling, as NMR sees it, is C_Q = eQV_zz/h, where V_zz is the largest principal value in size of the electric field gradient at the nucleus, with the atoms at rest and no spin. η is that tensor's asymmetry, from 0 to 1, and near 1 the sign of C_Q means little. Q is 2.85783 for ²H, −25.58 for ¹⁷O, 772 for ¹¹⁵In, 107 for ⁷¹Ga and 122 for ⁶⁷Zn, in mb (Pyykkö, Mol. Phys. 116, 1328, 2018), the last good to 8%. The cores are frozen, so their polarisation is left out. The atoms described are any H, any hydroxyl's O, the nearest metal to any H on metal and, where electrons are trapped, the nearby metal or pair of metals whose spheres gain most s electrons in r²SCAN. Beside an H, those must also match the metals that hold the electrons in our DFT code. If that leaves no O or no metal, the most changed one is added, which is that within 4 Å whose 1s level the defect moves most, up or down. In, Ga and Zn count as bonded to O within 2.65, 2.35 and 2.5 Å, and to H within 2.45, 2.2 and 2.25, and H to O within 1.3.", "film's_making": "The film is modelled by 8 cubic, periodic and stoichiometric cells of 154 atoms, with no surface and no hydrogen of their own. A learned potential cooled each from a melt, at 10 K/ps from 1,900 to 700 K, at no pressure. r²SCAN relaxed the cells to zero pressure, though a cube keeps a shear stress of about 1 GPa, and aged them: it put a vacancy (neutral, and +2) or a proton at each O, or a hydride beside each metal atom, relaxed, undid that and relaxed again, and kept any form that was over 0.04 eV lower with no O–O or metal–metal bond. A wider search can still find lower ones. A sputtered or ALD film isn't made so, and its structure may differ.", "known_errors": "Against PySCF's r²SCAN with all electrons in 11 small molecules, the gradients at In, Ga and Zn were on average 10 to 12% too small with the usual potentials, and 2 to 4% with semicore ones, which free the next s and p shells. With either they were about 4% too small at O, and 3% too large at H. In four cells of amorphous InGaZnO₄, semicore potentials raised In's by 10%, Ga's by 9% and Zn's by 4%. No value here is corrected for that. In five defects' cells with the usual potentials, a cutoff of 600 eV or four k-points moved an element's in r²SCAN by under 1% on average. No larger cell was tried, and no second code has repeated a film.", "lab_check": "Against seven measured couplings of Zn, Ga and O in crystalline oxides and hydroxides, r²SCAN's median miss was 20%, which misses our bar of 15%, LAK's 20% and HSE06's 18%. r²SCAN's were 20 to 26% too small at three Ga, 43% at the one Zn, and up to 17% too large at three O. With semicore potentials, which we tried afterwards, its median miss was 18%. We found none at In or H, or in a film.", "series": "Quadrupole couplings: oxygen vacancies in amorphous In–Ga–Zn oxide (In:Ga:Zn = 1:3:6)", "cell": {"name": "cell 6, site 73", "atoms_with_no_defect": "In7 Ga21 Zn42 O84", "side_Å": 12.43, "film's_density_g/cm³": 5.44}, "charge": "0", "metals_about_the_vacant_site_in_the_perfect_film": "Ga2Zn2", "atoms_within_4_Å_of_the_defect_or_described_below,_by_their_numbers_in_this_cell,_xyz_in_Å": "the vacant site: 0.00 0.00 0.00; Ga 16: 1.48 -0.07 -0.35; Zn 58: -0.33 -0.18 1.54; Zn 42: -0.84 1.91 -1.01; O 97: -1.48 0.38 -1.93; Ga 15: -1.71 -1.37 -1.50; O 82: 2.32 -1.78 -0.27; O 84: -2.22 0.47 2.00; O 142: 2.80 1.12 0.29; O 114: -0.09 -2.17 -2.11; O 116: 1.28 -0.07 2.75; O 138: 2.05 0.31 -2.27; O 112: -0.68 -1.90 2.55; O 146: 1.06 2.85 -1.33; O 139: -1.73 2.84 0.46; Ga 26: 1.26 -3.04 -1.09; O 105: -2.68 -2.20 -0.28; Zn 49: 0.94 -0.90 -3.30; Ga 19: 2.28 2.87 0.11; Zn 53: -2.11 -2.73 1.48; Zn 50: 3.05 0.58 2.16; Zn 59: 1.29 -2.02 3.06; Ga 9: -2.29 2.33 2.16; Ga 14: 1.76 2.07 -2.89", "nuclei": [{"nucleus": "¹⁷O of atom 97", "is": "the most changed O within 4 Å", "neighbours_(and_how_many_O_each_metal_has)": "Ga at 1.81 Å (4 O), Zn at 1.90 Å (4 O), Zn at 1.97 Å (4 O)", "from_the_defect_Å": 2.46, "in_the_perfect_film": "Ga at 1.81 Å (4 O), Zn at 1.92 Å (5 O), Zn at 1.94 Å (4 O)", "moved_from_there_Å": 0.24, "in_the_perfect_film_in_r²SCAN": {"C_Q_MHz": 4.04, "η": 0.36}, "C_Q_MHz": {"r²SCAN": 4.89, "LAK": 4.55, "HSE06": 5.03}, "η": {"r²SCAN": 0.72, "LAK": 0.74, "HSE06": 0.73}}, {"nucleus": "⁷¹Ga of atom 16", "is": "a metal with a share of the trapped electrons", "neighbours": "O at 1.89, 1.90 and 2.04 Å; nearest metal Zn at 2.61 Å", "from_the_defect_Å": 1.52, "in_the_perfect_film": "O at 1.82, 1.83, 1.87 and 1.90 Å; nearest metal Ga at 3.05 Å", "moved_from_there_Å": 0.36, "s_electrons_gained_in_r²SCAN": 0.12, "in_the_perfect_film_in_r²SCAN": {"C_Q_MHz": -10.8, "η": 0.92}, "C_Q_MHz": {"r²SCAN": 23.0, "LAK": 23.8, "HSE06": 24.0}, "η": {"r²SCAN": 0.65, "LAK": 0.72, "HSE06": 0.68}}], "other_atoms_within_4_Å": {"columns": "the atom (and its neighbours), its distance from the defect in Å, C_Q in MHz in the perfect film in r²SCAN, the same here in r²SCAN, LAK and HSE06, and η here in r²SCAN", "rows": ["Zn 58 (3 O, was 4 O) 1.58 23.3 22.3 22.9 22.6 0.12", "Zn 42 (4 O, was 5 O) 2.31 -17.8 -20.4 -20.7 -21.3 0.67", "Ga 15 (4 O) 2.66 -29.7 -32.8 -33.0 -34.4 0.72", "O 82 (Ga2Zn) 2.94 5.83 5.73 5.42 5.93 0.31", "O 84 (Ga2Zn) 3.02 5.35 5.58 5.17 5.78 0.65", "O 142 (Ga2Zn) 3.03 4.26 3.62 3.41 3.79 0.75", "O 114 (Ga2Zn2) 3.03 -1.68 -2.45 -2.34 -2.58 0.34", "O 116 (Zn4) 3.04 -1.71 1.44 1.39 1.43 0.54", "O 138 (Ga2Zn2) 3.07 -2.65 -1.94 -1.85 -2.04 0.37", "O 112 (GaZn3) 3.25 2.94 4.02 3.78 4.15 0.69", "O 146 (InGa2Zn) 3.32 -1.62 -1.36 -1.31 -1.41 0.40", "O 139 (GaZn3) 3.35 -2.20 2.05 1.92 -2.16 0.99", "Ga 26 (4 O) 3.47 -19.4 -20.4 -20.5 -21.5 0.62", "O 105 (GaZn2) 3.48 4.36 4.42 4.19 4.56 0.93", "Zn 49 (4 O) 3.55 15.4 -15.8 -16.1 -16.4 0.90", "Ga 19 (4 O) 3.67 -16.2 16.4 -16.4 -17.4 0.99", "Zn 53 (4 O) 3.75 -22.3 20.3 20.6 20.8 0.94", "Zn 50 (4 O) 3.78 -15.6 -13.9 -14.2 -14.6 0.82", "Zn 59 (4 O) 3.88 -25.2 -25.6 -25.8 -26.7 0.88", "Ga 9 (4 O) 3.92 18.9 20.1 20.0 20.8 0.28", "Ga 14 (4 O) 3.97 16.4 15.2 15.3 15.9 0.61"]}, "run_times": ["r²SCAN ground state, with core levels and field gradients, in VASP, 2 runs (153 to 154 atoms): 434 to 581 s each on 16 vCPUs (AMD EPYC, Intel Xeon).", "LAK ground state, with core levels and field gradients, in VASP (153 atoms): 525 s on 16 vCPUs (AMD EPYC).", "HSE06 ground state, with core levels and field gradients, in VASP (153 atoms): 1,767 s on 16 vCPUs (Intel Xeon)."]}